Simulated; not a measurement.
{"formula": "Ga12Al6Sn", "space_group": "R-3m", "property": "Bader charges", "method": {"name": "r²SCAN, with Bader's analysis of the density", "program": "our DFT code", "known_error": "In our tests on over 100 crystals, our DFT code's and VASP's mean charges of an element differed by 0.01 e in the median, and by about 0.3 e at most, in perchlorates, where our DFT code's match a calculation with all the electrons."}, "notes": ["A Bader charge is not an oxidation state: in a salt it's usually smaller, and in an alloy it also counts how the atoms share the space.", "Our own script averages the atoms' charges, and gives any maximum of the density on a bond between two like atoms of a non-metal or metalloid to those atoms.", "Electrons between the atoms, as in an electride, count as an atom's unless the density has a maximum there.", "The values leave out spin–orbit coupling.", "The remaining notes are on the crystal's structure and ground state.", "r²SCAN puts grey tin, the reference for Sn, about 0.1 eV per atom too far below white tin, the metal (against the real difference in Mehl et al., arXiv:2010.07168). So a metal's formation energy can be about 0.1 eV too high for each Sn atom, as our fit to measured intermetallics also finds, with a wide scatter. That changes its energy above the hull only where elemental Sn is a competing phase."], "structure": {"cell": {"a": 12.286, "c": 8.132}, "sites": [["Ga", "18f", 0.383, 0, 0], ["Ga", "18h", 0.0911, 0.9089, 0.7511], ["Al", "18h", 0.1243, 0.8757, 0.0721], ["Sn", "3b", 0, 0, 0.5]], "relaxed_in": "r²SCAN", "starting_structure": "a calculated one from the Alexandria database"}, "values": {"mean_charges_e": {"Ga": -0.41, "Al": 0.83, "Sn": -0.03}, "mean_basin_volumes_Å3": {"Ga": 20.6, "Al": 13.4, "Sn": 27.1}}, "ground_state": {"method": "r²SCAN", "program": "our DFT code", "energy_above_hull_meV_per_atom": 85, "magnetic_order": "none"}, "run_times": {"this_property": ["Our DFT code, r²SCAN single point with Bader charges (19 atoms, 256 k-points): 13 s on 16 vCPUs (AMD EPYC)."]}}